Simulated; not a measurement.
{"formula": "AgPdAuF6", "space_group": "P4_2nm", "property": "spin–orbit splittings at the band edges", "method": {"name": "r²SCAN with spin–orbit coupling", "program": "dft", "known_error": "In our tests on 11 semiconductors with no atom heavier than tellurium, r²SCAN's split-off energies were typically 5% under the measured ones (in Carrier and Wei, arXiv:cond-mat/0403409), while its gaps are usually too narrow, and its spin splittings have had only one test against measurement (Sakano et al., arXiv:1205.3005)."}, "notes": ["The bands, and so the gap, were made self-consistent with spin–orbit coupling, with no atom moved.", "Coordinates of k are in the reciprocal axes of the conventional cell.", "The remaining notes are on the crystal's structure and ground state.", "r²SCAN puts Cu's and Ag's filled d levels too high, so such a compound's gap is typically 1 to 2 eV too narrow, and can close.", "With spin–orbit coupling a gap in r²SCAN is usually too narrow, so it needn't be nearer the real one than the gap without."], "caution": "Some of these results are doubtful; see the notes after them.", "values": {"r²SCAN_gap_without_the_coupling_eV": 0.57, "r²SCAN_gap_with_the_coupling_eV": 0.46, "valence_top_at": "near k = (0.29, 0.25, 0)", "conduction_bottom_at": "near k = (0.49, 0.49, 0.49)", "valence_spin_splitting_meV": 17, "conduction_spin_splitting_meV": 6, "conduction_spin_splitting_coefficient_α_eV_Å": 0.16}, "structure": {"cell": {"a": 5.067, "c": 10.548}, "sites": [["Ag", "2a", 0, 0, 0], ["Pd", "2a", 0, 0, 0.3348], ["Au", "2a", 0, 0, 0.6713], ["F", "4c", 0.1831, 0.1831, 0.475], ["F", "4c", 0.1873, 0.1873, 0.1959], ["F", "4c", 0.2267, 0.2267, 0.8346]], "relaxed_in": "r²SCAN", "starting_structure": "a calculated one from the Alexandria database"}, "ground_state": {"method": "r²SCAN", "program": "dft", "energy_above_hull_meV_per_atom": 100, "magnetic_order": "none"}, "notes_on_the_results": {"notes": ["r²SCAN's gap with the coupling, 0.46 eV, is well under HSE06's with spin–orbit coupling, 1.05, which can make the spin splittings many times too large.", "Without the coupling, neither edge is a threefold level that lies clear of the other bands, so no split-off energy is given.", "Spins at the valence edge: the band's two branches lie 17 meV apart. The edge is a valley away from the k-points at which time reversal makes them meet, so it has no linear coefficient. Of such points the band comes nearest to the edge at A, 65 meV lower, near which its branches part by 2αk, with α of 0.22 eV Å across [0 0 1] and next to nothing along it.", "Spins at the conduction edge: the band's two branches lie 6.0 meV apart. The edge lies 0.021 Å⁻¹ from A, where time reversal makes them meet, and 1.5 meV lower than the band there. Near A they part by 2αk, with a linear coefficient α of 0.16 eV Å across [0 0 1] and next to nothing along it. The spins circle round the point at right angles to k, in Rashba's pattern. Their component along any one axis makes up at most 50% of their squared length, with each direction of k weighted by its splitting squared. Rashba's pattern makes up 100% of the spins' squared length, with the same weights."]}, "run_times": {"this_property": ["r²SCAN+SOC single point with band energies (18 atoms, 64 k-points, with a search for the band edges over many further k-points): 58 s on 16 vCPUs (AMD EPYC)."]}}